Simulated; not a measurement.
{"formula": "Li3Mn2O5", "space_group": "P-1", "property": "Bader charges", "method": {"name": "r²SCAN+U (U = 1.7 eV on Mn), with Bader's analysis of the density", "program": "our DFT code", "known_error": "In our tests on over 100 crystals, our DFT code's and VASP's mean charges of an element differed by 0.01 e in the median, and by about 0.3 e at most, in perchlorates, where our DFT code's match a calculation with all the electrons."}, "notes": ["Sites are numbered by element in the order of the structure's list, and are given only where an element's atoms differ by 0.05 e or more.", "A Bader charge is not an oxidation state: in a salt it's usually smaller, and in an alloy it also counts how the atoms share the space.", "Our own script averages the atoms' charges, and gives any maximum of the density on a bond between two like atoms of a non-metal or metalloid to those atoms.", "The remaining notes are on the crystal's structure and ground state.", "In our tests on oxides, the gap in r²SCAN with a U missed measured ones by 0.5 eV on average, and was about as often too wide as too narrow.", "r²SCAN+U can choose the wrong magnetic order, or give one to a crystal that really has none."], "structure": {"cell": {"a": 5.184, "b": 5.858, "c": 6.398, "alpha": 104.52, "beta": 95.29, "gamma": 110.15}, "sites": [["Li", "1a", 0, 0, 0], ["Li", "1c", 0, 0.5, 0], ["Li", "2i", 0.214, 0.3952, 0.4016], ["Li", "2i", 0.3883, 0.7941, 0.8104], ["Mn", "2i", 0.1985, 0.8951, 0.3988], ["Mn", "2i", 0.4008, 0.2998, 0.8017], ["O", "2i", 0.1182, 0.4179, 0.7047], ["O", "2i", 0.1222, 0.9598, 0.7003], ["O", "2i", 0.3251, 0.8373, 0.1261], ["O", "2i", 0.3267, 0.36, 0.092], ["O", "2i", 0.4792, 0.2438, 0.5123]], "relaxed_in": "r²SCAN+U (U = 1.7 eV on Mn)", "starting_structure": "a calculated one from the Alexandria database"}, "values": {"mean_charges_e": {"Li": 0.9, "Mn": 1.88, "O": -1.29}, "charges_of_unlike_sites_e": {"Mn1": 1.78, "Mn2": 1.97, "O1": -1.29, "O2": -1.32, "O3": -1.29, "O4": -1.26, "O5": -1.3}, "mean_basin_volumes_Å3": {"Li": 2.9, "Mn": 7.1, "O": 12.7}}, "ground_state": {"method": "r²SCAN+U", "program": "our DFT code", "energy_above_hull_meV_per_atom": 30, "magnetic_order": "antiferromagnetic"}, "run_times": {"this_property": ["Our DFT code, r²SCAN+U single point with Bader charges (40 atoms, 126 k-points, spin-polarised): 3.5 min on 16 vCPUs (Intel Xeon)."]}}